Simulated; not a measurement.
{"formula": "AsPSe3", "space_group": "Ima2", "property": "electric field gradients and quadrupole couplings", "method": {"name": "r²SCAN+rVV10", "program": "dft", "known_error": "In our tests on 74 crystals, 83 quadrupole couplings of various elements lay typically 10% from the measured ones, and within 25% four times in five, though small ones can be far off."}, "notes": ["The gradients are for atoms at rest. Vzz is the tensor's principal value of largest size. A coupling is the size of eQVzz/h, for the isotope's tabulated quadrupole moment Q (Stone, IAEA, INDC(NDS)-0833, 2021). A site's number counts its element's sites in the structure's order.", "The remaining notes are on the crystal's structure and ground state.", "The gap in r²SCAN+rVV10 is typically 20 to 30% too narrow, by our tests."], "values": {"sites": {"As": {"Vzz_1e21_V_per_m2": -10.6, "asymmetry": 0.19, "Vzz_axis": "at 59° to its shortest bond (to Se)", "isotope": "75As", "quadrupole_coupling_size_MHz": 79.6, "highest_NQR_line_MHz": 40.0}, "P": {"Vzz_1e21_V_per_m2": -8.03, "asymmetry": 0.12}, "Se1": {"Vzz_1e21_V_per_m2": -31.0, "asymmetry": 0.28}, "Se2": {"Vzz_1e21_V_per_m2": -46.2, "asymmetry": 0.45}}}, "structure": {"cell": {"a": 14.064, "b": 8.856, "c": 6.199}, "sites": [["As", "4b", 0.25, 0.0866, 0], ["P", "4b", 0.25, 0.067, 0.484], ["Se", "4b", 0.25, 0.6306, 0.7531], ["Se", "8c", 0.1307, 0.0323, 0.7299]], "relaxed_in": "r²SCAN+rVV10", "starting_structure": "a calculated one from the Alexandria database"}, "ground_state": {"method": "r²SCAN+rVV10", "program": "dft", "energy_above_hull_meV_per_atom": 177, "magnetic_order": "none"}, "notes_on_the_results": {"notes": ["By Löwdin's projections, As's p orbital along the axis of Vzz holds 1.07 electrons, and the two across it 0.86 each on average. These counts move charge from anions to cations, so they compare only between sites with like neighbours, and to about 0.03 electron. In our tests such counts followed large changes of a gradient, but not always those of about 10%."]}, "run_times": {"this_property": ["r²SCAN+rVV10 single point with electric field gradients (10 atoms, 120 k-points): 39 s on 4 vCPUs (AMD EPYC).", "r²SCAN+rVV10 single point (10 atoms, 120 k-points): 71 s on 4 vCPUs (AMD EPYC).", "Together these used 7.3 vCPU-minutes."]}}